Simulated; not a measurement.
{"formula": "Ni2Ir", "space_group": "Cmcm", "property": "Mössbauer parameters", "of": {"nucleus": "193Ir"}, "method": {"name": "r²SCAN", "program": "dft", "known_error": "These runs use the DFT code's usual PAW data, as the ground state did."}, "notes": ["The hyperfine field rests on the calculated magnetic order, leaves out its orbital and dipolar parts, which can be as large, and isn't given as a value. It has hardly been tested at this nucleus, and may be several times off.", "Spin–orbit coupling is left out, which can move the gradients at and beside Ir. In our tests it moved some heavy elements' by next to nothing, and Bi's in Bi₂Se₃ by over half.", "The gradients are those of the magnetic state, whose order, uneven filling of the orbitals or slight distortion can give a site a gradient or an asymmetry that the structure's symmetry forbids.", "Where the asymmetry is near 1, the signs and Vzz's axis say little.", "The remaining notes are on the crystal's structure and ground state.", "r²SCAN can give a metal moments that are too large, or that the real one lacks, and can choose the wrong order."], "values": {"sites": {"Ir": {"isomer_shift_mm_per_s": 0.67, "quadrupole_splitting_mm_per_s": 0.3, "Vzz_1e21_V_per_m2": 1.71, "asymmetry": 0.98, "contact_hyperfine_field_T": null}}}, "structure": {"cell": {"a": 3.611, "b": 10.932, "c": 3.621}, "sites": [["Ni", "4c", 0, 0.0852, 0.25], ["Ni", "4c", 0, 0.7518, 0.25], ["Ir", "4c", 0, 0.4137, 0.25]], "relaxed_in": "r²SCAN", "starting_structure": "a calculated one from the Alexandria database"}, "ground_state": {"method": "r²SCAN", "program": "dft", "energy_above_hull_meV_per_atom": 47, "magnetic_order": "ferromagnetic"}, "notes_on_the_results": {"notes": ["The parameters are for atoms at rest. Velocities are for the γ ray of 73 keV. The splitting has the sign of eQVzz, for the ground level's tabulated quadrupole moment Q of +751 mb (Stone, IAEA, INDC(NDS)-0833, 2021).", "At Ir the asymmetry is so near 1 that the quadrupole splitting and Vzz have no sign.", "At Ir the calculation gives a contact hyperfine field of −58.4 T, counted as positive along the crystal's net spin moment.", "By Löwdin's projections in the DFT code, Ir's d orbitals hold 8.03 electrons, and dxy + dx²−y² − (dxz + dyz)/2 − dz² is −0.09, with z along the axis of Vzz. These counts move charge from anions to cations, so they compare only between sites with like neighbours, and to about 0.03 electron. A positive imbalance makes Vzz more positive, but uneven p orbitals, which aren't counted, often outweigh it.", "The isomer shift is against Ir metal, from the density at the nucleus by a straight line that is fitted to the measured shifts of 7 sites. So few sites make the known error itself unsure, and five of them are complex ions, which we calculated in salts of our own choice."]}, "run_times": {"this_property": ["r²SCAN single point with electric field gradients (6 atoms, 5,616 k-points, spin-polarised): 55 s on 16 vCPUs (Intel Xeon).", "r²SCAN single point with electric field gradients on a coarser k-mesh as a check (6 atoms, 2,700 k-points, spin-polarised): 61 s on 16 vCPUs (Intel Xeon).", "r²SCAN single point (6 atoms, 1,344 k-points, spin-polarised): 91 s on 4 vCPUs (AMD EPYC).", "Together these used 37 vCPU-minutes."]}}